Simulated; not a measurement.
{"material": "amorphous Si oxynitride with 69% N", "nominal_atomic_percent": {"N": 41.26, "O": 18.54, "Si": 40.21}, "how_its_cells_were_made": "The learned potential PET-MAD-S 1.6 cooled 6 melts of about 102 atoms (starting temperature 3600 to 4400 K) at 78 to 97 K/ps, with its pressure corrected to DFT's, to 45% of their starting temperature, and then to 300 K in a few ps. VASP, in r²SCAN+rVV10 without spin, then relaxed each glass's atoms and volume at 0 K. Springs kept the hot anions from pairing. So fast a quench leaves more disorder than a real glass has, and the composition may really crystallise or unmix.", "cell": "Number 1 of 6. One cell's values scatter about the glass's.", "atoms_in_the_cell": {"N": 42, "O": 19, "Si": 41}, "structure": {"method": "A learned potential's quench, last relaxed in r²SCAN+rVV10 by our DFT code.", "cubic_cell_side_angstrom": 10.66, "positions_angstrom": {"N": [[6.88, 2.72, 4.59], [9.13, 2.11, 2.4], [1.41, 7.9, 2.15], [3.33, 1.68, 0.72], [1.76, 8.37, 4.51], [8.53, 0.32, 0.3], [1.74, 2.09, 2.97], [6.43, 2.47, 0.66], [0.17, 10.5, 3.4], [1.75, 1.74, 9.22], [9.08, 4.42, 3.95], [7.69, 1.16, 7.06], [0.51, 0.94, 0.84], [1.38, 4.31, 8.15], [2.23, 6.66, 6.59], [5.05, 6.96, 7.39], [1.32, 3.99, 5.1], [1.61, 9.15, 7.32], [5.02, 8.0, 9.77], [3.38, 5.89, 9.15], [7.43, 6.58, 8.24], [0.83, 6.22, 10.25], [3.47, 4.61, 6.66], [3.31, 10.38, 9.12], [8.2, 7.08, 2.6], [5.72, 10.65, 10.42], [10.06, 10.48, 6.36], [10.17, 8.65, 0.65], [7.74, 9.43, 8.86], [10.29, 2.5, 7.56], [2.79, 2.0, 7.07], [5.34, 10.02, 7.68], [9.31, 4.59, 9.37], [0.2, 10.06, 9.13], [9.82, 5.64, 1.45], [3.93, 2.75, 4.75], [7.08, 8.77, 6.48], [1.25, 3.83, 0.16], [9.46, 1.76, 4.97], [10.34, 5.18, 6.5], [6.36, 5.25, 10.06], [2.23, 8.38, 10.18]], "O": [[7.37, 4.53, 1.93], [2.75, 10.26, 2.62], [6.99, 0.59, 2.48], [4.57, 2.11, 9.2], [3.07, 5.94, 3.34], [5.78, 0.4, 4.8], [6.16, 8.9, 3.44], [5.5, 2.77, 6.86], [4.65, 1.46, 2.79], [8.42, 6.96, 10.45], [3.42, 6.59, 0.94], [8.33, 10.0, 4.3], [7.11, 8.73, 0.99], [0.42, 6.11, 3.98], [3.98, 8.67, 5.82], [8.06, 3.77, 6.96], [4.76, 4.46, 1.63], [5.53, 6.77, 2.37], [9.65, 8.06, 7.49]], "Si": [[1.3, 2.62, 7.89], [9.4, 1.37, 6.68], [10.49, 4.9, 0.08], [7.02, 10.28, 7.48], [1.73, 6.93, 3.52], [1.68, 2.12, 0.15], [9.16, 7.32, 1.17], [10.46, 4.89, 4.84], [3.96, 3.08, 6.45], [7.28, 9.88, 10.47], [10.15, 10.33, 0.03], [3.14, 1.14, 2.3], [7.82, 1.47, 1.39], [8.05, 8.07, 7.75], [3.64, 6.06, 7.4], [6.83, 10.31, 3.8], [1.48, 9.36, 3.14], [8.0, 5.68, 9.56], [5.35, 1.9, 4.2], [0.12, 1.33, 2.45], [10.59, 9.39, 7.54], [9.72, 0.04, 4.68], [5.34, 8.54, 6.7], [3.27, 1.32, 8.58], [2.33, 3.01, 4.23], [1.87, 9.53, 8.98], [1.93, 5.04, 9.6], [4.85, 9.69, 9.28], [6.2, 4.21, 0.83], [6.71, 7.87, 2.34], [1.0, 7.71, 0.48], [8.54, 2.77, 3.95], [5.83, 6.61, 8.93], [1.59, 5.04, 6.57], [3.53, 7.29, 10.17], [2.39, 8.27, 6.07], [4.2, 5.91, 2.14], [7.02, 2.65, 6.39], [8.59, 5.37, 2.6], [9.58, 4.12, 7.64], [5.03, 1.57, 0.04]]}}, "density": {"method": "The volume that VASP's r²SCAN+rVV10 gave after the learned potential's quench.", "known_error": "It was 4% from the measured density (root mean square) in 45 oxide glasses and dense films.", "g_per_cm3": 2.8}, "thermal_conductivity": {"method": "Calculated by the harmonic theory of Allen and Feldman, in r²SCAN+rVV10 without spin, by our plane-wave PAW DFT code. That relaxed the cell's atoms again at its volume, to 0.003 eV/Å, and found its force constants by perturbation theory, at 500 eV and Γ. They were interpolated to 4×4×4 wavevectors, with the long-ranged forces of the Born charges. A mode's diffusivity sums its couplings to the others by the heat flux, and we gave that sum's delta function a Gaussian's standard deviation of 1.8 meV, which is four spacings of the lower half of the modes. The modes have Bose–Einstein statistics, and the structure is frozen at every temperature. Anharmonicity, the long free paths of sound waves, any electrons' heat and a film's interfaces are left out.", "known_error": "It usually reads low, and it failed its check on films. For about 55 bulk oxide glasses at room temperature, it gave a median 0.8 of the measured value, and 0.65 to 1.1 for eight in ten. About a quarter of those were measured as diffusivities, which we multiplied by our own heat capacities. For 19 oxide and nitride films the median was 0.8 too, but that range was 0.5 to 1.6, and it predicted the changes between one laboratory's films no better than assuming none. In–Zn and In–Ga–Zn oxides read 0.45 to 0.75, and no oxide of Hf or Zr could be checked. Other temperatures are nearly unchecked, and the cold values can be much lower still, as Si₃N₄'s was at 100 K.", "cautions": ["Some of these results are doubtful; see the notes after them."], "at_300_k_w_per_m_k": 1.21, "along_x_y_and_z_at_300_k_w_per_m_k": [1.46, 1.14, 1.03], "by_temperature_w_per_m_k": {"100 K": 0.446, "150 K": 0.715, "200 K": 0.926, "250 K": 1.09, "300 K": 1.21, "400 K": 1.38, "500 K": 1.48, "600 K": 1.55}, "notes_on_the_results": {"cautions": ["In this cell, halving or doubling the Gaussian changes the value at 100 K by 14%."]}}, "dielectric_response": {"method": "Perturbation theory in r²SCAN+rVV10 by our DFT code, on a shifted 2×2×2 mesh, with the ions' part from the harmonic modes at Γ. One soft mode can dominate that part in a cell.", "known_error": "These weren't themselves checked against measurements. In 356 oxide cells both constants were a median 2% above those of a method in VASP, whose static constant erred by about 25% against measured oxides. That one was 1.6 to 1.8 times too high for five of nine films with much La or Zr, and only 0.4 to 0.6 of the four highest measured constants, those of Nb₂O₅, SrTa₂O₆, LaLuO₃ and a bismuth borate.", "electronic_dielectric_constant": 3.43, "static_dielectric_constant": 6.73, "mean_born_charges_e": {"N": -2.29, "O": -1.91, "Si": 3.23}}, "run_times": ["r²SCAN+rVV10 relaxation, perturbation theory with a field and Allen–Feldman sums in our DFT code (102 atoms): 494 s on 16 vCPUs (AMD EPYC)."]}